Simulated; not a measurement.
{"formula": "AuInZrTe3", "space_group": "Cmcm", "property": "electric field gradients and quadrupole couplings", "method": {"name": "r²SCAN+rVV10", "program": "dft", "known_error": "These runs use's own PAW data, which differ from the ground state's."}, "notes": ["The gradients are for atoms at rest. Vzz is the tensor's principal value of largest size. A coupling is the size of eQVzz/h, for the isotope's tabulated quadrupole moment Q (Stone, IAEA, INDC(NDS)-0833, 2021). A site's number counts its element's sites in the structure's order.", "Spin–orbit coupling is left out, which can move the gradients at and beside Au, In and Te. In our tests it moved some heavy elements' by next to nothing, and Bi's in Bi₂Se₃ by over half."], "caution": "Some of these results are doubtful; see the notes after them.", "values": {"sites": {"Au": {"Vzz_1e21_V_per_m2": 3.31, "asymmetry": 0.44, "Vzz_axis": "along a", "isotope": "197Au", "quadrupole_coupling_size_MHz": 43.8, "highest_NQR_line_MHz": 22.6}, "In": {"Vzz_1e21_V_per_m2": 0.42, "asymmetry": 0.86, "isotope": "115In", "quadrupole_coupling_size_MHz": 7.82, "highest_NQR_line_MHz": 1.22}, "Zr": {"Vzz_1e21_V_per_m2": -5.33, "asymmetry": 0.63, "isotope": "91Zr", "quadrupole_coupling_size_MHz": 22.7, "highest_NQR_line_MHz": 6.37}, "Te1": {"Vzz_1e21_V_per_m2": -15.6, "asymmetry": 0.04}, "Te2": {"Vzz_1e21_V_per_m2": 20.7, "asymmetry": 0.09}}}, "structure": {"cell": {"a": 4.094, "b": 14.965, "c": 10.829}, "sites": [["Au", "4c", 0, 0.4626, 0.25], ["In", "4c", 0, 0.767, 0.25], ["Zr", "4a", 0, 0, 0], ["Te", "4c", 0, 0.0849, 0.25], ["Te", "8f", 0, 0.3606, 0.0429]], "relaxed_in": "r²SCAN+rVV10", "starting_structure": "a calculated one from the Open Quantum Materials Database"}, "ground_state": {"method": "r²SCAN+rVV10", "program": "dft", "energy_above_hull_meV_per_atom": 106, "magnetic_order": "none"}, "notes_on_the_results": {"notes": ["By Löwdin's projections in the DFT code, Au's d orbitals hold 9.70 electrons, and dxy + dx²−y² − (dxz + dyz)/2 − dz² is −0.03, with z along the axis of Vzz. These counts move charge from anions to cations, so they compare only between sites with like neighbours, and to about 0.03 electron. A positive imbalance makes Vzz more positive, but uneven p orbitals, which aren't counted, often outweigh it.", "The gradient at Au is less sure than the known error says. Those of linear gold(I) were 11 to 38% too small, and those of square-planar gold(III) up to 1.9 mm/s off, most of all where the measured one is near zero.", "At In, Zr, Te1 and Te2, a coarser mesh of k-points may change the gradient by up to a quarter, or by 0.04 × 10²¹ V/m² where it is small.", "Where the asymmetry is near 1, Vzz's sign and axis say little.", "The remaining notes are on the crystal's structure and ground state.", "The ground state's bands, in r²SCAN+rVV10, touch or overlap only slightly, and that functional can close a real gap."]}, "run_times": {"this_property": ["r²SCAN+rVV10 single point with electric field gradients (12 atoms, 648 k-points): 1.9 min on 4 vCPUs (Intel Xeon).", "r²SCAN+rVV10 single point with electric field gradients on a coarser k-mesh as a check (12 atoms, 288 k-points): 52 s on 4 vCPUs (Intel Xeon).", "r²SCAN+rVV10 single point (12 atoms, 288 k-points): 30 s on 16 vCPUs (AMD EPYC).", "Together these used 19 vCPU-minutes."]}}